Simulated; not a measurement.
{"material": "AlN with Zn on 8.33% of the cation sites and Zr on 8.33% of the cation sites, as a (0001) film at -1% biaxial strain", "series": ["AlN with 4 X on cation sites and 4 Zr on cation sites, in a cell of 48 formula units, as a film at -1% strain: the element X changes", "AlN with 4 Zn on cation sites and 4 X on cation sites, in a cell of 48 formula units, as a film at -1% strain: the element X changes", "AlN with 4 Zn on cation sites and 4 Zr on cation sites, in a cell of 48 formula units, as a film: the strain changes", "AlN with n Zn on cation sites and n Zr on cation sites, in a cell of 48 formula units, as a film at -1% strain: the number n changes"], "method": "Plane-wave PAW DFT in our DFT code, with static nuclei, in a neutral periodic cell of 48 formula units, Al40Zn4Zr4N48. Structures were searched with the learned potential PET-MAD, which also proposed the steps, and relaxed on r²SCAN+rVV10's forces at the k-point (¼, ¼, ¼). Values in r²SCAN, PBEsol and LDA are each relaxed again in that functional, on its own lattice, and HSE06's are single points on the r²SCAN+rVV10 structures. Energies, gaps and charges are taken on four k-points that include Γ, after a search for lower electronic states, which also tries spin in the main method, and in the others if the gap is narrow. A gap is between the last filled and the first empty level there, a defect's included. The smooth cutoff is centred at 570 eV, or 510 eV in HSE06. The film is a bulk cell with no surfaces, whose plane is held at this strain from the same composition's stress-free wurtzite phase (positive is tensile). Its height is free. The cations are in one fixed quasi-random arrangement. Coordinations are Hoppe's effective ones, with their weighted bond lengths. The layered structure is the wurtzite's own cell, relaxed with each column's mean buckling held at zero, so it needn't be a minimum. Two cells' levels are lined up by the mean electrostatic potential at their N atoms. There is no vibrational, surface or interface energy.", "known_errors": ["The checks against measurements give mean differences, for r²SCAN+rVV10 unless another method is named. Our marks were set beforehand. A value's is in brackets, and changes between compositions or stresses have to be within 50% of their size, with 80% going the right way.", "The lattice constant a, against AlScN and GaScN films: 0.8% off on 13 values (mark 1%); the changes are 31% off; 9 of 9 go the right way. This met our marks.", "The ratio c/a, against AlScN, AlBN, GaScN and ZnMgO films: 0.9% off on 20 values (mark 1.5%); the changes are 33% off; 12 of 12 go the right way. This met our marks.", "The HSE06 gap, against AlScN, AlBN, AlYN and ZnMgO films: 12% off on 13 values (mark 10%); the changes are 39% off; 7 of 8 go the right way. This missed our marks.", "The dopant's share past which rock salt is lower than wurtzite, against where it first appears in films: 33% off on 4 values (mark 25%). This missed our marks. It's 49% against 35 to 40% in AlScN, 37% against 58% in ZnMgO, and 19% against 30% in AlCrN.", "Other dopants weren't checked, nor the effects of vacancies or strain.", "VASP's r²SCAN+rVV10 differs by 1% on 7 energies (of 339 meV per formula unit on average).", "In undoped crystals, on 33 energies (of 350 meV per formula unit on average), the differences from the RPA are 3% for r²SCAN+rVV10, 5% for r²SCAN, 9% for PBEsol, 6% for LDA and 4% for HSE06.", "A doped cell's stress-free phases are searched twice, the second time harder. So a lower form may remain.", "Another quasi-random arrangement of the dopants changed 36 energies between phases by 5% on average, and 27 meV per formula unit at most."], "energy_over_the_wurtzite_phase_meV_per_formula_unit": {"layered hexagonal (held flat)": {"r²SCAN+rVV10": 427.9, "r²SCAN": 430.3, "PBEsol": 390.4, "LDA": 401.1, "HSE06": 422.3, "methods_agree_on_the_sign": "yes"}}, "lowest_of_these": {"r²SCAN+rVV10": "wurtzite", "r²SCAN": "wurtzite", "PBEsol": "wurtzite", "LDA": "wurtzite", "HSE06": "wurtzite"}, "changes": {"from": "AlN with Zn on 8.33% of the cation sites and Zr on 8.33% of the cation sites, as a (0001) film at 0% biaxial strain", "the layered hexagonal (held flat) phase's energy over the wurtzite phase's, in meV per formula unit": {"r²SCAN+rVV10": 70.9, "r²SCAN": 69.0, "PBEsol": 69.6, "LDA": 72.9, "HSE06": 69.6, "methods_agree_on_the_sign": "yes"}, "the wurtzite phase's gap, in eV": {"r²SCAN+rVV10": 0.03, "r²SCAN": 0.03, "PBEsol": 0.03, "LDA": 0.03, "HSE06": 0.02, "methods_agree_on_the_sign": "too close to tell"}, "the wurtzite phase's last filled and first empty levels, in eV": {"HSE06": [-0.08, -0.06]}}, "phases": {"wurtzite": {"search": "PET-MAD relaxed 17 starts, of which 17 kept this phase, and r²SCAN+rVV10 refined 1.", "r²SCAN+rVV10": {"a_A": 3.133, "c_A": 5.048, "c_over_a": 1.611, "mean_u": 0.3818, "least_and_most_buckling_of_a_column_A": [0.36, 0.67], "volume_per_cation_site_A3": 21.45, "by_element": {"Al": {"coordination": 4.0, "bond_A": 1.886, "bader_charge_e": 2.5}, "Zn": {"coordination": 3.9, "bond_A": 2.025, "bader_charge_e": 1.09}, "Zr": {"coordination": 4.0, "bond_A": 2.047, "bader_charge_e": 2.28}, "N": {"coordination": 3.9, "bond_A": 1.904, "bader_charge_e": -2.36}}, "mean_stress_in_the_plane_GPa": -4.3}, "r²SCAN": {"a_A": 3.137, "c_A": 5.055}, "PBEsol": {"a_A": 3.14, "c_A": 5.053}, "LDA": {"a_A": 3.115, "c_A": 5.012}, "gap_eV": {"r²SCAN+rVV10": 2.73, "r²SCAN": 2.75, "PBEsol": 2.37, "LDA": 2.35, "HSE06": 3.55}}, "layered hexagonal (held flat)": {"r²SCAN+rVV10": {"a_A": 3.133, "c_A": 4.611, "c_over_a": 1.472, "mean_u": 0.5, "least_and_most_buckling_of_a_column_A": [0.0, 0.0], "volume_per_cation_site_A3": 19.6, "by_element": {"Al": {"coordination": 3.3, "bond_A": 1.809, "bader_charge_e": 2.52}, "Zn": {"coordination": 3.3, "bond_A": 1.911, "bader_charge_e": 1.11}, "Zr": {"coordination": 4.0, "bond_A": 2.003, "bader_charge_e": 2.29}, "N": {"coordination": 3.3, "bond_A": 1.827, "bader_charge_e": -2.38}}, "mean_stress_in_the_plane_GPa": -34.5}, "r²SCAN": {"a_A": 3.137, "c_A": 4.634}, "PBEsol": {"a_A": 3.14, "c_A": 4.596}, "LDA": {"a_A": 3.115, "c_A": 4.546}, "gap_eV": {"r²SCAN+rVV10": 2.2, "r²SCAN": 2.23, "PBEsol": 1.79, "LDA": 1.75, "HSE06": 2.93}, "last_filled_and_first_empty_levels'_shifts_from_the_wurtzite_phase_eV": {"HSE06": [1.04, 0.42]}}}, "r²SCAN+rVV10_structure_of_the_wurtzite_phase": {"cell_A": [[9.399, 0.0, 0.0], [0.0, 10.853, 0.0], [0.0, 0.0, 10.095]], "fractional_positions": {"Al": "0.9990 0.0000 0.9976; 0.1656 0.2466 0.9983; 0.0020 0.1611 0.2507; 0.1656 0.4078 0.2492; 0.9996 0.9989 0.5013; 0.1640 0.2440 0.5016; 0.0001 0.1652 0.7495; 0.1632 0.4122 0.7544; 0.0048 0.5027 0.9944; 0.1601 0.7557 0.9936; 0.0018 0.6732 0.2538; 0.1638 0.9260 0.2510; 0.9976 0.5008 0.5086; 0.1626 0.7588 0.5044; 0.0006 0.6681 0.7496; 0.1657 0.9197 0.7501; 0.3331 0.0008 0.9962; 0.5013 0.2468 0.9984; 0.3320 0.1669 0.2493; 0.5008 0.4023 0.2471; 0.5034 0.2420 0.5008; 0.3341 0.1648 0.7498; 0.3325 0.4922 0.9976; 0.4995 0.7561 0.9883; 0.4992 0.9302 0.2537; 0.5008 0.7593 0.5105; 0.4992 0.9207 0.7504; 0.8323 0.2443 0.9923; 0.6661 0.1589 0.2515; 0.6687 0.9983 0.5004; 0.8336 0.2450 0.5064; 0.6651 0.1648 0.7496; 0.8342 0.4155 0.7543; 0.6627 0.4988 0.9892; 0.8374 0.7537 0.9920; 0.8371 0.9233 0.2518; 0.6717 0.4976 0.5133; 0.8367 0.7526 0.5084; 0.6681 0.6688 0.7510; 0.8343 0.9185 0.7504", "Zn": "0.3321 0.0027 0.5028; 0.5020 0.4094 0.7546; 0.3309 0.6715 0.7579; 0.6671 0.9998 0.0000", "Zr": "0.3268 0.6698 0.2275; 0.3355 0.4963 0.5023; 0.8377 0.4121 0.2447; 0.6678 0.6753 0.2496", "N": "0.9995 0.0023 0.1872; 0.1619 0.2470 0.1878; 0.9975 0.1651 0.4393; 0.1504 0.4108 0.4364; 0.9991 0.0022 0.6885; 0.1652 0.2487 0.6901; 0.0004 0.1660 0.9379; 0.1650 0.4133 0.9423; 0.0155 0.5099 0.1856; 0.1498 0.7638 0.1841; 0.9991 0.6646 0.4415; 0.1554 0.9153 0.4342; 0.0001 0.4994 0.6952; 0.1561 0.7568 0.6890; 0.0005 0.6659 0.9376; 0.1651 0.9191 0.9398; 0.3309 0.0028 0.1888; 0.5032 0.2414 0.1891; 0.3323 0.1814 0.4334; 0.5200 0.4097 0.4352; 0.3311 0.0002 0.7009; 0.4998 0.2376 0.6842; 0.3324 0.1683 0.9410; 0.4983 0.4143 0.9540; 0.3337 0.4813 0.1959; 0.5011 0.7700 0.1790; 0.3337 0.6798 0.4387; 0.5100 0.9139 0.4371; 0.3224 0.4961 0.6975; 0.5084 0.7548 0.6938; 0.3296 0.6638 0.9744; 0.4903 0.9154 0.9350; 0.6697 0.9977 0.2013; 0.8340 0.2358 0.1842; 0.6714 0.1650 0.4398; 0.8350 0.4151 0.4496; 0.6693 0.9996 0.6887; 0.8343 0.2505 0.6929; 0.6661 0.1758 0.9340; 0.8362 0.4170 0.9487; 0.6554 0.4968 0.1820; 0.8462 0.7577 0.1844; 0.6676 0.6650 0.4535; 0.8353 0.9140 0.4409; 0.6772 0.5043 0.6962; 0.8348 0.7507 0.6934; 0.6676 0.6677 0.9447; 0.8439 0.9133 0.9348"}}, "run_times": ["one phase's search with PET-MAD, and its r²SCAN+rVV10 relaxations in our DFT code, 2 runs (96 atoms): 121 to 228 s each on 8 vCPUs (AMD EPYC).", "one phase's r²SCAN+rVV10 relaxations in our DFT code as a clamped film, with starts and steps from PET-MAD (96 atoms): 198 s on 8 vCPUs (Intel Xeon).", "one route's r²SCAN+rVV10 relaxations and elastic bands in our DFT code, with starts and steps from PET-MAD (96 atoms): 600 s on 8 vCPUs (AMD EPYC 9755).", "r²SCAN+rVV10 single points in our DFT code, with a search for lower electronic states and Bader charges (96 atoms): 399 s on 8 vCPUs (AMD EPYC 9755).", "the phases, bands and saddle relaxed again in r²SCAN, in our DFT code, with steps from PET-MAD (96 atoms): 372 s on 8 vCPUs (AMD EPYC 9755).", "r²SCAN single points in our DFT code, with a search for lower electronic states (96 atoms): 156 s on 8 vCPUs (AMD EPYC 9755).", "the phases, bands and saddle relaxed again in PBEsol, in our DFT code, with steps from PET-MAD (96 atoms): 328 s on 8 vCPUs (AMD EPYC 9755).", "PBEsol single points in our DFT code, with a search for lower electronic states (96 atoms): 65 s on 8 vCPUs (AMD EPYC 9755).", "the phases, bands and saddle relaxed again in LDA, in our DFT code, with steps from PET-MAD (96 atoms): 541 s on 8 vCPUs (AMD EPYC 9755).", "LDA single points in our DFT code, with a search for lower electronic states (96 atoms): 54 s on 8 vCPUs (AMD EPYC 9755).", "HSE06 single points in our DFT code, with a search for lower electronic states (96 atoms): 25 s on one H100."]}